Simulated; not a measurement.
{"formula": "BaV13O18", "space_group": "P-1", "property": "Bader charges", "method": {"name": "r²SCAN+U (U = 1 eV on V), with Bader's analysis of the density", "program": "our DFT code", "known_error": "In our tests on over 100 crystals, our DFT code's and VASP's mean charges of an element differed by 0.01 e in the median, and by about 0.3 e at most, in perchlorates, where our DFT code's match a calculation with all the electrons."}, "notes": ["Sites are numbered by element in the order of the structure's list, and are given only where an element's atoms differ by 0.05 e or more.", "A Bader charge is not an oxidation state: in a salt it's usually smaller, and in an alloy it also counts how the atoms share the space.", "Our own script averages the atoms' charges, and gives any maximum of the density on a bond between two like atoms of a non-metal or metalloid to those atoms.", "The remaining notes are on the crystal's structure and ground state.", "In our tests on oxides, the gap in r²SCAN with a U missed measured ones by 0.5 eV on average, and was about as often too wide as too narrow.", "r²SCAN+U can choose the wrong magnetic order, or give one to a crystal that really has none."], "values": {"mean_charges_e": {"Ba": 1.65, "V": 1.76, "O": -1.36}, "charges_of_unlike_sites_e": {"V1": 1.85, "V2": 1.73, "V3": 1.88, "V4": 1.76, "V5": 1.69, "V6": 1.65, "V7": 1.79}, "mean_basin_volumes_Å3": {"Ba": 23.7, "V": 8.3, "O": 11.8}}, "structure": {"cell": {"a": 7.195, "b": 7.802, "c": 7.73, "alpha": 110.71, "beta": 108.38, "gamma": 106.69}, "sites": [["Ba", "1a", 0, 0, 0], ["V", "1d", 0.5, 0, 0], ["V", "2i", 0.0841, 0.5104, 0.1934], ["V", "2i", 0.1203, 0.2005, 0.6872], ["V", "2i", 0.2353, 0.5807, 0.6406], ["V", "2i", 0.347, 0.9432, 0.5776], ["V", "2i", 0.3892, 0.6302, 0.0415], ["V", "2i", 0.435, 0.3019, 0.5047], ["O", "2i", 0.0604, 0.6711, 0.4547], ["O", "2i", 0.1002, 0.3652, 0.9314], ["O", "2i", 0.154, 0.0504, 0.4315], ["O", "2i", 0.2078, 0.7372, 0.8922], ["O", "2i", 0.278, 0.439, 0.3854], ["O", "2i", 0.3266, 0.1059, 0.8401], ["O", "2i", 0.3782, 0.7809, 0.3181], ["O", "2i", 0.3959, 0.4448, 0.7723], ["O", "2i", 0.4788, 0.1636, 0.2577]], "relaxed_in": "r²SCAN+U (U = 1 eV on V)", "starting_structure": "a calculated one from the Materials Project"}, "ground_state": {"method": "r²SCAN+U", "program": "our DFT code", "energy_above_hull_meV_per_atom": 0, "magnetic_order": "antiferromagnetic"}, "run_times": {"this_property": ["Our DFT code, r²SCAN+U single point with Bader charges (64 atoms, 60 k-points, spin-polarised): 12 min on 16 vCPUs (AMD EPYC)."]}}